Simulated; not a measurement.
{"formula": "C4H3N5O3", "space_group": "P2_1/c", "property": "relaxed structure and formation energy", "method": {"name": "r²SCAN+rVV10", "program": "dft", "known_error": "On molecular and organic crystals with hydrogen in our tests, none with a Hubbard U, it put 14 formation energies 0.1 eV per atom below their measured enthalpies, and made volumes 5% too small, on average. Its competing phases and elements may have used any of our builds. Put on one zero, their energies agreed within 0.13 meV per atom in nine of ten, but about one magnetic run in fifty ended in another state."}, "notes": ["The hull is built from a list of measured and predicted phases of these elements, in the same method. Most of those were relaxed by a learned potential and then loosely by DFT, which in a few left the potential's cell as it was.", "The formation energy leaves out zero-point energy, which matters with so much hydrogen.", "The cohesive energy is relative to free atoms, and not to free molecules.", "An organic compound can lie far above the hull and still keep, since its bonds change only over high barriers.", "The groups are judged by their atoms' distances, and leave out bonds to metals.", "A label such as C1 counts that element's sites, in the structure's order.", "The formation energy is relative to graphite, H₂ molecules, O₂ molecules and N₂ molecules.", "Our list of phases has no other structure of this formula, so none was compared."], "caution": "Some of these results are doubtful; see the notes after them.", "values": {"formation_energy_eV_per_atom": -0.015, "energy_above_hull_meV_per_atom": 561, "cohesive_energy_eV_per_atom": 4.71, "band_gap_eV": 1.69, "gap_is_direct": false, "least_direct_gap_eV": 1.8, "density_g_per_cm3": 1.83, "volume_Å3_per_atom": 10.25, "magnetic_order": "none", "covalent_groups_of_non_metals_per_formula_unit": {"C4H3N5O3": 1}, "dimensions_of_bonding": 0, "is_polar": false, "nearest_neighbours_Å": {"C–H": 1.09, "N–N": 1.12, "C–O": 1.22, "O–N": 1.23, "C–N": 1.31}, "neighbours": {"C1": "3 H at 1.09 Å and 1 N at 1.45 Å", "C2": "1 O at 1.22 Å, 1 N at 1.40 Å and 1 C at 1.46 Å", "C3": "1 N at 1.31 Å and 2 C at 1.42 and 1.46 Å", "C4": "2 N at 1.31 and 1.41 Å and 1 C at 1.42 Å", "H1, H2 and H3": "1 C at 1.09 Å", "O1": "1 C at 1.22 Å", "O2 and O3": "1 N at 1.23 Å", "N1": "1 N at 1.33 Å and 2 C at 1.40 and 1.45 Å", "N2": "1 N at 1.12 Å and 1 C at 1.31 Å (N–N–C 176°)", "N3": "1 N at 1.12 Å", "N4": "1 C at 1.31 Å and 1 N at 1.33 Å (C–N–N 107°)", "N5": "2 O at 1.23 Å (125° apart) and 1 C at 1.41 Å"}, "lowest_mixture_of_other_formulas": [{"formula": "C3H3O3N3", "space_group": "C2/c", "share_of_atoms": 0.8, "formation_energy_eV_per_atom": -0.711, "structure_is_from": "the Materials Project"}, {"formula": "N2", "space_group": "P4_2/mnm", "share_of_atoms": 0.133, "formation_energy_eV_per_atom": -0.047, "structure_is_from": "the Materials Project"}, {"formula": "C", "share_of_atoms": 0.067}], "energy_above_that_mixture_meV_per_atom": 561}, "measured": ["Measured at an unlisted temperature: a = 8.771 Å, b = 5.783 Å, c = 14.824 Å and β = 117.31° (He et al., Journal of Materials Chemistry A, 2013; COD 7238823). The relaxed volume is 7.9% smaller. In the measured cell, the relaxed fractional coordinates put every atom within 0.25 Å of its measured place.", "Measured: volume 11.13 Å³/atom (293 K, diffraction)."], "structure": {"cell": {"a": 8.542, "b": 5.676, "c": 14.363, "beta": 117.95}, "sites": [["C", "4e", 0.0533, 0.2034, 0.1915], ["C", "4e", 0.1307, 0.6283, 0.6041], ["C", "4e", 0.2877, 0.661, 0.59], ["C", "4e", 0.3949, 0.0407, 0.1353], ["H", "4e", 0.0718, 0.6079, 0.3426], ["H", "4e", 0.0325, 0.1138, 0.6651], ["H", "4e", 0.1142, 0.1966, 0.2774], ["O", "4e", -0.002, 0.7469, 0.579], ["O", "4e", 0.3634, 0.7746, 0.3214], ["O", "4e", 0.3798, 0.0664, 0.8954], ["N", "4e", 0.1668, 0.0905, 0.1555], ["N", "4e", 0.3136, 0.6613, 0.0411], ["N", "4e", 0.3273, 0.5053, 0.9978], ["N", "4e", 0.3213, 0.1863, 0.1738], ["N", "4e", 0.4387, 0.5876, 0.3595]], "relaxed_in": "r²SCAN+rVV10", "before_relaxation": {"source": "a measured one from the Crystallography Open Database", "space_group": "P2_1/c", "cell": {"a": 8.771, "b": 5.783, "c": 14.824, "beta": 117.31}, "sites": [["C", "4e", 0.0617, 0.1922, 0.1926], ["C", "4e", 0.1317, 0.6348, 0.6055], ["C", "4e", 0.2817, 0.6692, 0.5904], ["C", "4e", 0.3898, 0.0218, 0.1351], ["H", "4e", 0.0494, 0.6206, 0.3363], ["H", "4e", 0.0499, 0.1483, 0.6726], ["H", "4e", 0.1131, 0.1822, 0.2653], ["O", "4e", 0.0013, 0.7478, 0.5809], ["O", "4e", 0.3703, 0.7421, 0.3239], ["O", "4e", 0.3945, 0.0877, 0.8981], ["N", "4e", 0.1697, 0.0744, 0.1568], ["N", "4e", 0.3049, 0.6533, 0.0417], ["N", "4e", 0.3188, 0.502, 0.9993], ["N", "4e", 0.3241, 0.1662, 0.1746], ["N", "4e", 0.4469, 0.5632, 0.3614]]}}, "notes_on_the_results": {"notes": ["DFT reaches this structure both by itself and after a learned potential has taken the relaxation's first steps. No distortion of lower symmetry was looked for, except any that an order of spins or orbitals brings, so the crystal may be unstable against one.", "Its volume ends 8% smaller than in the measured structure from which it began. The calculation leaves out thermal and zero-point expansion.", "The strongest bonds, judged by their lengths, form separate C₄H₃O₃N₅ groups, and the shortest contact between those is H–O at 2.37 Å. Between atoms other than H it is O–N at 2.82 Å.", "The relaxed crystal is itself among the listed phases, and the Materials Project or the COD lists a sample in its space group.", "No moments survive from a start with parallel spins.", "The band gap is indirect, from Γ to a point near k = (0, 0.43, 0). The least direct gap lies at Γ. Here k is in the reciprocal axes of the conventional cell.", "In our tests on crystals of molecules, so narrow a gap in r²SCAN+rVV10 was typically 25 to 40% narrower than HSE06's, which may itself be too narrow."]}, "run_times": {"relaxation_and_ground_state": ["The learned potential PET-MAD, first guess at the structure, which DFT may not use (60 atoms): 40 s on 4 vCPUs (Intel Xeon).", "r²SCAN+rVV10 single point, 2 runs (60 atoms, 18 k-points, spin-polarised): 8 to 31 s each on 16 vCPUs.", "r²SCAN+rVV10 relaxation, 5 runs (60 atoms): from 6 s (18 k-points, 2 steps) to 75 s (18 k-points, 18 steps) on 16 vCPUs, summing to 2.8 min.", "r²SCAN+rVV10 single point with band energies, 3 runs (60 atoms, 18 k-points): from 11 s (bands at 55 k-points) to 17 s (bands at 10 k-points) on 16 vCPUs, summing to 42 s.", "Together these used 70 vCPU-minutes."]}}